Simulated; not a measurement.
{"formula": "Cd4Te3Se", "space_group": "Pmm2", "property": "point defect", "of": {"defect": "interstitial Te"}, "method": {"name": "HSE06 supercell at one k-point, with the atoms held where r²SCAN+rVV10 left them after a search in PBEsol, and corrected for its size", "program": "VASP 6.6.1, with our DFT code for the band gap and the permittivities, and pydefect 0.10.1 for the correction", "known_error": "This sort of defect wasn't checked systematically, but donors' levels deeper than 0.1 eV were 0.3 eV from measured ones on average, and anion vacancies' 0.5 eV."}, "notes": ["Charges from +2 to −2 were calculated, in a supercell of 48 atoms whose images lie 11.1 Å apart. There, at one mean-value k-point, away from Γ, VASP relaxed 23 defect structures with PBEsol, and then, with r²SCAN+rVV10, the best at each charge that the defect held. A relaxation stops, often at its first step in the second functional, once it is predicted to gain under 4 meV more in the first or 8 meV in the second, and that gain is counted. One that runs out of steps may have up to 50 meV left. The size correction (after Kumagai and Oba) uses a static permittivity of 10.4 to 10.5 by axis.", "The remaining notes are on the crystal's structure and ground state.", "Without spin–orbit coupling, a narrow gap in r²SCAN+rVV10 of a compound of Sb, Te, Hg or Tl can be too wide as well as too narrow.", "With spin–orbit coupling a gap in r²SCAN+rVV10 is usually too narrow, so it needn't be nearer the real one than the gap without."], "caution": "Some of these results are doubtful; see the notes after them.", "values": {"host_band_gap_eV": 1.39, "stable_charges": [2, 0], "further_charges_may_be_stable": true, "transition_levels": [{"charges": "+2/0", "above_valence_band_eV": 0.16, "below_conduction_band_eV": 1.24}]}, "structure": {"cell": {"a": 4.538, "b": 9.084, "c": 6.394}, "sites": [["Cd", "1a", 0, 0, 0], ["Cd", "1b", 0, 0.5, 0.0353], ["Cd", "2h", 0.5, 0.2618, 0.5], ["Te", "1c", 0.5, 0, 0.2603], ["Te", "2g", 0, 0.2581, 0.7595], ["Se", "1d", 0.5, 0.5, 0.2581]], "relaxed_in": "r²SCAN+rVV10", "starting_structure": "a calculated one from the Materials Project"}, "ground_state": {"method": "r²SCAN+rVV10", "program": "our DFT code", "energy_above_hull_meV_per_atom": 8, "magnetic_order": "none"}, "notes_on_the_results": {"notes": ["VASP then ran HSE06 on three of the defect's structures and on the perfect cell, with the atoms held. Those are the states that were stable in r²SCAN or might become so, and the hybrid hasn't tested any other charge. The valence-band top is the perfect cell's highest level, moved by r²SCAN's step from its k-point to the true top, and the gap of 1.4 eV is HSE06's by our DFT code. These values leave out spin–orbit coupling, which narrows the ground state's gap by 0.21 eV.", "As the Fermi level rises through the gap, the defect's charge goes from +2 to 0. (+2/0) lies 0.16 eV above the valence-band top and 1.24 eV below the conduction-band bottom. It takes more than one electron at once, but there the charge +1 lies 0.02 eV higher, so near that a negative U isn't shown. No negative state was found to be stable in the gap.", "Counting from the valence-band top, the study from r²SCAN+rVV10's energies, in the same gap, has (+2/+1) at 0.08 eV; (+1/0) at 0.17 eV.", "At a charge of 0, it has 1 Se at 2.56 Å and 2 Cd at 2.75 to 2.81 Å, and one Se atom has moved 1.5 Å away from it. At a charge of +2, it has 1 Se at 2.73 Å and 4 Cd at 2.84 to 3.06 Å, and one Se atom has moved 2.6 Å away from it.", "That near the valence-band top, and at so high a charge, (+2/0) may not lie in the gap at all, given the error of the correction for the cell's size.", "Only its likeliest places were calculated, so a lower one may have been missed. At a charge of +2 it has pushed one Se so far that it may have taken that atom's site, and left that atom as the interstitial. The two may then cost less apart. Only the nearest neighbours are listed, so longer bonds may be left out."]}, "run_times": {"this_property": ["Our DFT code, r²SCAN single point, 2 runs (8 atoms): 12 s (36 k-points) and 19 s (140 k-points) on 4 vCPUs.", "Our DFT code, r²SCAN single point with band energies, 3 runs (8 atoms): from 8 s (36 k-points, bands at 4 k-points) to 22 s (36 k-points, bands at 78 k-points) on 4 vCPUs, summing to 50 s.", "Our DFT code, HSE06 single point with band energies (8 atoms, 72 k-points, bands at 1 k-point): 98 s on 16 vCPUs (AMD EPYC).", "Our DFT code, r²SCAN DFPT Γ-point phonons, permittivity and Born charges with their ground state (8 atoms, 96 k-points, 350-point k-mesh for the density and further k-points of its own for the field's response): 18 min on 4 vCPUs (Intel Xeon 6975P-C).", "pydefect, finite-size charge corrections, 21 runs: 1 to 4 s each on 4 vCPUs, summing to 52 s.", "Its runs, timed or not, include those on the perfect crystal, and the semilocal search for the defect's structures."]}}